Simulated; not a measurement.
{"material": "amorphous Al₀.₆In₀.₄O₁.₂₉N₀.₁₄ on 4H-SiC", "family": "amorphous insulators on GaN and silicon carbide", "design": {"channel": "4H-SiC", "host": "Al", "guest": "In", "share": 0.4, "nitrogen": 0.1}, "what": "one periodic stack of amorphous Al₀.₆In₀.₄O₁.₂₉N₀.₁₄ and 4H-SiC(0001), with two interfaces", "formula": "Al29In19C120H24N8O72Si120", "method": "Quenched from the melt with the learned potential PET-MAD, and partly relaxed in r²SCAN with the channel's inner planes held. The barriers use this stack's line-up, HSE06 edges for the channel, and dielectric-dependent PBE0 edges for the vibrating glass. The channel is two mirrored halves, whose backs are capped with hydrogen and face each other across a gap.", "check_against_measurements": {"summary": "Barriers for holes were compared with 18 photoemission values from three groups, mostly of simple oxides on GaN. A change of insulator within one group's values was 0.63 eV off, against 1.03 eV for predicting no change, but among the metal oxides alone it was hardly better than predicting no change. Barriers for electrons failed the same check (1.6 eV off, no better than no change), and oxynitrides, the interface's own dipole and the other properties are unchecked.", "properties": {"barrier for holes": {"bar": "missed, with an error in a change of 0.63 eV, where 0.5 was allowed and predicting no change gives 1.03", "least_change_taken_as_resolved": "0.65 eV"}}, "failed": {"barrier for electrons": "an error in a change of 1.63 eV, against a bar of 0.50 and 1.60 for predicting no change"}}, "known_limit": "Against 12 measured cases on GaN and SiC, ten of this method's conduction edges were within about 0.8 eV, as often high as low. MgO's was about 3 eV too low, and that of an oxide of Al and Ti 1.5 eV too high. So a change in the barrier for electrons between insulators was no better than predicting none.", "caveats": ["By our own rule, a cell is partly crystallised if its cations' strongest Bragg peak is over half a perfect crystal's. Glassy ones have 0.15 to 0.4 of it, and some lie between.", "The hybrid's gaps of these glasses can miss those of real films by about 2 eV either way. Silica's is 9.9 eV against a measured 8.9 (Afanas'ev and Stesmans, 2000), and MgO's barriers on GaN are 2.3 eV for holes and 0.1 for electrons, against a measured 1.2 and 2.8 (Supardan and colleagues, 2019)."], "against_photoemission": "This very pair wasn't compared. In the check's Al₂O₃ on 4H-SiC, the insulator's conduction edge over the channel's valence edge is 0.82 eV below one group's measured value, and the barrier for holes is 0.71 eV above one group's measured value. Nitrogen moves the valence edge, and this design may miss by another amount.", "quench_ps": 13.8, "partly_crystallised": false, "strongest_bragg_peak_of_the_cations": 0.175, "barriers_ev": {"electrons": -1.049, "holes": 1.822}, "r2scan_gap_at_one_k_point_ev": 1.676, "largest_force_left_ev_angstrom": 0.081, "structure_from_learned_potential": {"lattice_angstrom": [[9.228, 5.328, 0.0], [-9.228, 5.328, 0.0], [0.0, 0.0, 45.809]], "sites_fractional": [["Si", 0.0052, 0.4956, 0.5971], ["Si", 0.1647, 0.8278, 0.5996], ["Si", 0.0033, 0.0013, 0.5981], ["Si", 0.1644, 0.3315, 0.5962], ["Si", 0.3389, 0.6668, 0.5997], ["Si", 0.3292, 0.1674, 0.5991], ["Si", 0.5029, 0.5013, 0.5976], ["Si", 0.6707, 0.8365, 0.5998], ["Si", 0.4998, 0.0016, 0.5986], ["Si", 0.6667, 0.3293, 0.5981], ["Si", 0.8352, 0.6614, 0.6002], ["Si", 0.8332, 0.1662, 0.5981], ["C", 0.1715, 0.6662, 0.5852], ["C", 0.3301, 0.999, 0.5858], ["C", 0.1666, 0.1665, 0.5834], ["C", 0.3356, 0.5001, 0.5847], ["C", 0.5029, 0.834, 0.5855], ["C", 0.4995, 0.3326, 0.5849], ["C", 0.6708, 0.6683, 0.5857], ["C", 0.8347, 0.9993, 0.5849], ["C", 0.6663, 0.165, 0.5841], ["C", 0.8362, 0.4981, 0.585], ["C", 0.9994, 0.8297, 0.5855], ["C", 0.9994, 0.3304, 0.5827], ["Si", 0.168, 0.6671, 0.5436], ["Si", 0.3323, 0.9999, 0.544], ["Si", 0.1666, 0.1663, 0.5429], ["Si", 0.334, 0.5004, 0.5433], ["Si", 0.5006, 0.8334, 0.5439], ["Si", 0.4994, 0.3329, 0.5435], ["Si", 0.668, 0.6675, 0.5438], ["Si", 0.8332, 0.9996, 0.5436], ["Si", 0.6666, 0.1665, 0.5433], ["Si", 0.8339, 0.5, 0.5436], ["Si", 0.9995, 0.8322, 0.5439], ["Si", 0.9993, 0.3325, 0.5425], ["C", 0.1667, 0.5, 0.5296], ["C", 0.3333, 0.8333, 0.5296], ["C", 0.1667, 1.0, 0.5296], ["C", 0.3333, 0.3333, 0.5296], ["C", 0.5, 0.6667, 0.5296], ["C", 0.5, 0.1667, 0.5296], ["C", 0.6667, 0.5, 0.5296], ["C", 0.8333, 0.8333, 0.5296], ["C", 0.6667, 1.0, 0.5296], ["C", 0.8333, 0.3333, 0.5296], ["C", 0.0, 0.6667, 0.5296], ["C", 0.0, 0.1667, 0.5296], ["Si", 0.1667, 0.5, 0.4883], ["Si", 0.3333, 0.8333, 0.4883], ["Si", 0.1667, 1.0, 0.4883], ["Si", 0.3333, 0.3333, 0.4883], ["Si", 0.5, 0.6667, 0.4883], ["Si", 0.5, 0.1667, 0.4883], ["Si", 0.6667, 0.5, 0.4883], ["Si", 0.8333, 0.8333, 0.4883], ["Si", 0.6667, 1.0, 0.4883], ["Si", 0.8333, 0.3333, 0.4883], ["Si", 0.0, 0.6667, 0.4883], ["Si", 0.0, 0.1667, 0.4883], ["C", 0.1667, 0.6667, 0.4745], ["C", 0.3333, 0.0, 0.4745], ["C", 0.1667, 0.1667, 0.4745], ["C", 0.3333, 0.5, 0.4745], ["C", 0.5, 0.8333, 0.4745], ["C", 0.5, 0.3333, 0.4745], ["C", 0.6667, 0.6667, 0.4745], ["C", 0.8333, 0.0, 0.4745], ["C", 0.6667, 0.1667, 0.4745], ["C", 0.8333, 0.5, 0.4745], ["C", 0.0, 0.8333, 0.4745], ["C", 0.0, 0.3333, 0.4745], ["Si", 0.1667, 0.6667, 0.4333], ["Si", 0.3333, 0.0, 0.4333], ["Si", 0.1667, 0.1667, 0.4333], ["Si", 0.3333, 0.5, 0.4333], ["Si", 0.5, 0.8333, 0.4333], ["Si", 0.5, 0.3333, 0.4333], ["Si", 0.6667, 0.6667, 0.4333], ["Si", 0.8333, 0.0, 0.4333], ["Si", 0.6667, 0.1667, 0.4333], ["Si", 0.8333, 0.5, 0.4333], ["Si", 0.0, 0.8333, 0.4333], ["Si", 0.0, 0.3333, 0.4333], ["C", 1.0, 0.5, 0.4197], ["C", 0.1667, 0.8333, 0.4197], ["C", 0.0, 0.0, 0.4197], ["C", 0.1667, 0.3333, 0.4197], ["C", 0.3333, 0.6667, 0.4197], ["C", 0.3333, 0.1667, 0.4197], ["C", 0.5, 0.5, 0.4197], ["C", 0.6667, 0.8333, 0.4197], ["C", 0.5, 1.0, 0.4197], ["C", 0.6667, 0.3333, 0.4197], ["C", 0.8333, 0.6667, 0.4197], ["C", 0.8333, 0.1667, 0.4197], ["Si", 1.0, 0.5, 0.3784], ["Si", 0.1667, 0.8333, 0.3784], ["Si", 0.0, 0.0, 0.3784], ["Si", 0.1667, 0.3333, 0.3784], ["Si", 0.3333, 0.6667, 0.3784], ["Si", 0.3333, 0.1667, 0.3784], ["Si", 0.5, 0.5, 0.3784], ["Si", 0.6667, 0.8333, 0.3784], ["Si", 0.5, 1.0, 0.3784], ["Si", 0.6667, 0.3333, 0.3784], ["Si", 0.8333, 0.6667, 0.3784], ["Si", 0.8333, 0.1667, 0.3784], ["C", 0.1667, 0.6667, 0.3646], ["C", 0.3333, 0.0, 0.3646], ["C", 0.1667, 0.1667, 0.3646], ["C", 0.3333, 0.5, 0.3646], ["C", 0.5, 0.8333, 0.3646], ["C", 0.5, 0.3333, 0.3646], ["C", 0.6667, 0.6667, 0.3646], ["C", 0.8333, 0.0, 0.3646], ["C", 0.6667, 0.1667, 0.3646], ["C", 0.8333, 0.5, 0.3646], ["C", 0.0, 0.8333, 0.3646], ["C", 0.0, 0.3333, 0.3646], ["H", 0.1667, 0.6667, 0.3412], ["H", 0.3333, 0.0, 0.3412], ["H", 0.1667, 0.1667, 0.3412], ["H", 0.3333, 0.5, 0.3412], ["H", 0.5, 0.8333, 0.3412], ["H", 0.5, 0.3333, 0.3412], ["H", 0.6667, 0.6667, 0.3412], ["H", 0.8333, 0.0, 0.3412], ["H", 0.6667, 0.1667, 0.3412], ["H", 0.8333, 0.5, 0.3412], ["H", 0.0, 0.8333, 0.3412], ["H", 0.0, 0.3333, 0.3412], ["Si", 0.001, 0.5019, 0.0022], ["Si", 0.1655, 0.8316, 0.0004], ["Si", 0.998, 0.9944, 0.9984], ["Si", 0.1639, 0.3347, 0.9977], ["Si", 0.3325, 0.6698, 0.9991], ["Si", 0.334, 0.1686, 0.9999], ["Si", 0.4994, 0.5026, 0.9998], ["Si", 0.6663, 0.8403, 0.9984], ["Si", 0.4983, 0.0005, 0.0001], ["Si", 0.6672, 0.337, 0.0014], ["Si", 0.8361, 0.6694, 0.0], ["Si", 0.8377, 0.1669, 0.9988], ["C", 0.1675, 0.6676, 0.0145], ["C", 0.3321, 0.9997, 0.0138], ["C", 0.1646, 0.1666, 0.0118], ["C", 0.3311, 0.5011, 0.0127], ["C", 0.4996, 0.8347, 0.0133], ["C", 0.5002, 0.3359, 0.0144], ["C", 0.6685, 0.6722, 0.0123], ["C", 0.8343, 0.0009, 0.0129], ["C", 0.6687, 0.1676, 0.0128], ["C", 0.8332, 0.5022, 0.0143], ["C", 0.001, 0.8334, 0.0143], ["C", 0.9986, 0.3331, 0.0139], ["Si", 0.1673, 0.6671, 0.0553], ["Si", 0.3329, 0.9998, 0.0549], ["Si", 0.1661, 0.1667, 0.054], ["Si", 0.3324, 0.4999, 0.0543], ["Si", 0.5, 0.8333, 0.0547], ["Si", 0.4998, 0.3338, 0.0551], ["Si", 0.6671, 0.6682, 0.0543], ["Si", 0.8335, 0.0002, 0.0545], ["Si", 0.6674, 0.1666, 0.0547], ["Si", 0.833, 0.5004, 0.0554], ["Si", 0.0003, 0.8336, 0.0551], ["Si", 0.9997, 0.3326, 0.0549], ["C", 0.1667, 0.5, 0.0686], ["C", 0.3333, 0.8333, 0.0686], ["C", 0.1667, 1.0, 0.0686], ["C", 0.3333, 0.3333, 0.0686], ["C", 0.5, 0.6667, 0.0686], ["C", 0.5, 0.1667, 0.0686], ["C", 0.6667, 0.5, 0.0686], ["C", 0.8333, 0.8333, 0.0686], ["C", 0.6667, 1.0, 0.0686], ["C", 0.8333, 0.3333, 0.0686], ["C", 0.0, 0.6667, 0.0686], ["C", 0.0, 0.1667, 0.0686], ["Si", 0.1667, 0.5, 0.1099], ["Si", 0.3333, 0.8333, 0.1099], ["Si", 0.1667, 1.0, 0.1099], ["Si", 0.3333, 0.3333, 0.1099], ["Si", 0.5, 0.6667, 0.1099], ["Si", 0.5, 0.1667, 0.1099], ["Si", 0.6667, 0.5, 0.1099], ["Si", 0.8333, 0.8333, 0.1099], ["Si", 0.6667, 1.0, 0.1099], ["Si", 0.8333, 0.3333, 0.1099], ["Si", 0.0, 0.6667, 0.1099], ["Si", 0.0, 0.1667, 0.1099], ["C", 0.1667, 0.6667, 0.1237], ["C", 0.3333, 0.0, 0.1237], ["C", 0.1667, 0.1667, 0.1237], ["C", 0.3333, 0.5, 0.1237], ["C", 0.5, 0.8333, 0.1237], ["C", 0.5, 0.3333, 0.1237], ["C", 0.6667, 0.6667, 0.1237], ["C", 0.8333, 0.0, 0.1237], ["C", 0.6667, 0.1667, 0.1237], ["C", 0.8333, 0.5, 0.1237], ["C", 0.0, 0.8333, 0.1237], ["C", 0.0, 0.3333, 0.1237], ["Si", 0.1667, 0.6667, 0.1649], ["Si", 0.3333, 0.0, 0.1649], ["Si", 0.1667, 0.1667, 0.1649], ["Si", 0.3333, 0.5, 0.1649], ["Si", 0.5, 0.8333, 0.1649], ["Si", 0.5, 0.3333, 0.1649], ["Si", 0.6667, 0.6667, 0.1649], ["Si", 0.8333, 0.0, 0.1649], ["Si", 0.6667, 0.1667, 0.1649], ["Si", 0.8333, 0.5, 0.1649], ["Si", 0.0, 0.8333, 0.1649], ["Si", 0.0, 0.3333, 0.1649], ["C", 1.0, 0.5, 0.1785], ["C", 0.1667, 0.8333, 0.1785], ["C", 0.0, 0.0, 0.1785], ["C", 0.1667, 0.3333, 0.1785], ["C", 0.3333, 0.6667, 0.1785], ["C", 0.3333, 0.1667, 0.1785], ["C", 0.5, 0.5, 0.1785], ["C", 0.6667, 0.8333, 0.1785], ["C", 0.5, 1.0, 0.1785], ["C", 0.6667, 0.3333, 0.1785], ["C", 0.8333, 0.6667, 0.1785], ["C", 0.8333, 0.1667, 0.1785], ["Si", 1.0, 0.5, 0.2199], ["Si", 0.1667, 0.8333, 0.2199], ["Si", 0.0, 0.0, 0.2199], ["Si", 0.1667, 0.3333, 0.2199], ["Si", 0.3333, 0.6667, 0.2199], ["Si", 0.3333, 0.1667, 0.2199], ["Si", 0.5, 0.5, 0.2199], ["Si", 0.6667, 0.8333, 0.2199], ["Si", 0.5, 1.0, 0.2199], ["Si", 0.6667, 0.3333, 0.2199], ["Si", 0.8333, 0.6667, 0.2199], ["Si", 0.8333, 0.1667, 0.2199], ["C", 0.1667, 0.6667, 0.2336], ["C", 0.3333, 0.0, 0.2336], ["C", 0.1667, 0.1667, 0.2336], ["C", 0.3333, 0.5, 0.2336], ["C", 0.5, 0.8333, 0.2336], ["C", 0.5, 0.3333, 0.2336], ["C", 0.6667, 0.6667, 0.2336], ["C", 0.8333, 0.0, 0.2336], ["C", 0.6667, 0.1667, 0.2336], ["C", 0.8333, 0.5, 0.2336], ["C", 0.0, 0.8333, 0.2336], ["C", 0.0, 0.3333, 0.2336], ["H", 0.1667, 0.6667, 0.257], ["H", 0.3333, 0.0, 0.257], ["H", 0.1667, 0.1667, 0.257], ["H", 0.3333, 0.5, 0.257], ["H", 0.5, 0.8333, 0.257], ["H", 0.5, 0.3333, 0.257], ["H", 0.6667, 0.6667, 0.257], ["H", 0.8333, 0.0, 0.257], ["H", 0.6667, 0.1667, 0.257], ["H", 0.8333, 0.5, 0.257], ["H", 0.0, 0.8333, 0.257], ["H", 0.0, 0.3333, 0.257], ["Al", 0.2227, 0.4024, 0.8985], ["O", 0.8543, 0.9523, 0.795], ["O", 0.6087, 0.0661, 0.7588], ["Al", 0.0648, 0.0512, 0.8897], ["O", 0.3567, 0.9065, 0.6868], ["O", 0.2168, 0.9084, 0.7433], ["N", 0.172, 0.2779, 0.8056], ["O", 0.4945, 0.009, 0.6335], ["O", 0.4389, 0.7635, 0.8617], ["In", 0.0808, 0.0821, 0.7796], ["O", 0.6601, 0.8686, 0.9625], ["O", 0.0327, 0.6518, 0.7083], ["In", 0.2248, 0.6578, 0.8457], ["Al", 0.5533, 0.9295, 0.8489], ["In", 0.1731, 0.825, 0.7849], ["Al", 0.49, 0.8495, 0.9361], ["O", 0.8609, 0.9419, 0.9092], ["N", 0.8234, 0.6431, 0.6394], ["O", 0.7367, 0.9704, 0.8538], ["Al", 0.8183, 0.5037, 0.9415], ["Al", 0.4461, 0.7663, 0.7871], ["In", 0.4238, 0.9748, 0.7288], ["In", 0.7072, 0.2844, 0.7009], ["N", 0.0184, 0.4753, 0.8457], ["O", 0.5005, 0.1741, 0.9126], ["O", 0.6664, 0.3392, 0.965], ["In", 0.2315, 0.9789, 0.6657], ["O", 0.5179, 0.7102, 0.9176], ["O", 0.1501, 0.8069, 0.6358], ["O", 0.4996, 0.5082, 0.9651], ["O", 0.2001, 0.0127, 0.8074], ["O", 0.451, 0.6037, 0.7932], ["O", 0.6254, 0.428, 0.6876], ["Al", 0.7872, 0.8601, 0.8746], ["O", 0.1046, 0.4627, 0.7538], ["O", 0.1537, 0.3313, 0.6316], ["O", 0.5167, 0.5131, 0.6347], ["In", 0.957, 0.4892, 0.8885], ["O", 0.9614, 0.9145, 0.8607], ["Al", 0.505, 0.1761, 0.95], ["O", 0.2046, 0.221, 0.7441], ["N", 0.7353, 0.341, 0.8693], ["O", 0.016, 0.0074, 0.6335], ["O", 0.3309, 0.6949, 0.9636], ["O", 0.231, 0.0912, 0.8626], ["O", 0.8997, 0.1141, 0.7427], ["O", 0.8446, 0.3543, 0.9243], ["Al", 0.8712, 0.615, 0.7938], ["O", 0.9859, 0.6508, 0.7626], ["In", 0.5338, 0.9033, 0.6653], ["Al", 0.0405, 0.8087, 0.7262], ["O", 0.9663, 0.8824, 0.7529], ["Al", 0.4646, 0.6329, 0.8801], ["N", 0.8133, 0.3641, 0.7424], ["In", 0.0475, 0.0969, 0.7118], ["O", 0.1918, 0.8255, 0.8592], ["O", 0.5209, 0.0543, 0.8655], ["O", 0.8526, 0.6649, 0.9642], ["In", 0.9845, 0.6069, 0.6632], ["O", 0.1414, 0.3383, 0.9627], ["O", 0.2537, 0.157, 0.6883], ["N", 0.0731, 0.2277, 0.8879], ["In", 0.8587, 0.8445, 0.659], ["In", 0.6239, 0.4578, 0.8759], ["O", 0.3085, 0.1732, 0.6348], ["O", 0.6864, 0.5262, 0.9196], ["Al", 0.9928, 0.5251, 0.7373], ["O", 0.9778, 0.96, 0.9634], ["In", 0.329, 0.2344, 0.8266], ["Al", 0.5427, 0.5615, 0.93], ["In", 0.6213, 0.2838, 0.767], ["Al", 0.2111, 0.2495, 0.6592], ["Al", 0.7887, 0.005, 0.9369], ["N", 0.0086, 0.8917, 0.6929], ["O", 0.2838, 0.7359, 0.8026], ["O", 0.649, 0.6771, 0.8709], ["O", 0.66, 0.3356, 0.6333], ["O", 0.9979, 0.6535, 0.922], ["O", 0.5019, 0.2059, 0.7265], ["In", 0.4163, 0.3373, 0.7115], ["Al", 0.5033, 0.6963, 0.7264], ["O", 0.6752, 0.842, 0.6368], ["O", 0.0025, 0.5039, 0.9661], ["O", 0.5094, 0.7139, 0.6876], ["O", 0.6565, 0.047, 0.7009], ["O", 0.418, 0.7721, 0.7482], ["In", 0.3158, 0.9796, 0.8917], ["Al", 0.9981, 0.3539, 0.9446], ["O", 0.4759, 0.3406, 0.7844], ["O", 0.3321, 0.418, 0.6773], ["O", 0.2823, 0.5061, 0.8657], ["O", 0.126, 0.9612, 0.914], ["Al", 0.9776, 0.3094, 0.6545], ["O", 0.1507, 0.8134, 0.9644], ["Al", 0.1002, 0.9033, 0.8413], ["O", 0.5004, 0.012, 0.964], ["Al", 0.8261, 0.3593, 0.8331], ["O", 0.6808, 0.8322, 0.7407], ["O", 0.7251, 0.6473, 0.7854], ["O", 0.3544, 0.1719, 0.965], ["Al", 0.7939, 0.8194, 0.7677], ["O", 0.4135, 0.4515, 0.9028], ["O", 0.5092, 0.4371, 0.8373], ["Al", 0.4239, 0.5799, 0.6592], ["In", 0.2725, 0.4229, 0.7677], ["In", 0.063, 0.2962, 0.8438], ["O", 0.022, 0.4831, 0.6324], ["O", 0.5749, 0.9113, 0.8098], ["Al", 0.0196, 0.837, 0.9422], ["O", 0.6513, 0.0228, 0.9167], ["O", 0.3597, 0.6658, 0.6356], ["O", 0.3251, 0.8205, 0.9183], ["O", 0.906, 0.3879, 0.68], ["Al", 0.713, 0.0181, 0.7356], ["Al", 0.6444, 0.1688, 0.8938], ["Al", 0.7672, 0.0196, 0.8158], ["O", 0.7719, 0.4347, 0.8048], ["Al", 0.552, 0.5163, 0.8014], ["O", 0.8591, 0.1674, 0.9618], ["Al", 0.65, 0.4734, 0.6509], ["Al", 0.1774, 0.6773, 0.9392], ["N", 0.8496, 0.2145, 0.8147], ["In", 0.9155, 0.2803, 0.7712], ["O", 0.8385, 0.1763, 0.6331], ["O", 0.138, 0.4947, 0.9188], ["O", 0.0408, 0.2154, 0.6772], ["O", 0.4427, 0.5166, 0.7359], ["O", 0.9973, 0.7508, 0.816]]}, "structure_after_r2scan": {"lattice_angstrom": [[9.228, 5.328, 0.0], [-9.228, 5.328, 0.0], [0.0, 0.0, 45.809]], "sites_fractional": [["Si", 0.0044, 0.4961, 0.5973], ["Si", 0.1634, 0.8286, 0.5997], ["Si", 0.0048, 0.0041, 0.5982], ["Si", 0.1631, 0.3315, 0.596], ["Si", 0.3376, 0.6652, 0.6], ["Si", 0.3316, 0.1704, 0.5973], ["Si", 0.5019, 0.501, 0.5975], ["Si", 0.6706, 0.8371, 0.5995], ["Si", 0.4983, 0.0013, 0.5987], ["Si", 0.6662, 0.33, 0.5978], ["Si", 0.8339, 0.6609, 0.6003], ["Si", 0.8325, 0.1667, 0.598], ["C", 0.1707, 0.6668, 0.5856], ["C", 0.3302, 0.9994, 0.5857], ["C", 0.1669, 0.1676, 0.5831], ["C", 0.3344, 0.4995, 0.5848], ["C", 0.5017, 0.8341, 0.586], ["C", 0.5009, 0.3345, 0.5842], ["C", 0.6696, 0.6683, 0.5858], ["C", 0.8352, 0.0003, 0.5849], ["C", 0.6648, 0.1643, 0.5844], ["C", 0.836, 0.4982, 0.5851], ["C", 0.9984, 0.8308, 0.5859], ["C", 0.9985, 0.3311, 0.5828], ["Si", 0.1679, 0.667, 0.5438], ["Si", 0.3323, 0.9996, 0.5438], ["Si", 0.1663, 0.1666, 0.5426], ["Si", 0.3337, 0.5001, 0.5433], ["Si", 0.5005, 0.8335, 0.544], ["Si", 0.4999, 0.3335, 0.5431], ["Si", 0.6679, 0.6675, 0.5438], ["Si", 0.8335, 0.9999, 0.5436], ["Si", 0.6662, 0.1661, 0.5433], ["Si", 0.834, 0.4999, 0.5436], ["Si", 0.9992, 0.8324, 0.544], ["Si", 0.9992, 0.3327, 0.5426], ["C", 0.1667, 0.5, 0.5296], ["C", 0.3333, 0.8333, 0.5296], ["C", 0.1667, 1.0, 0.5296], ["C", 0.3333, 0.3333, 0.5296], ["C", 0.5, 0.6667, 0.5296], ["C", 0.5, 0.1667, 0.5296], ["C", 0.6667, 0.5, 0.5296], ["C", 0.8333, 0.8333, 0.5296], ["C", 0.6667, 1.0, 0.5296], ["C", 0.8333, 0.3333, 0.5296], ["C", 0.0, 0.6667, 0.5296], ["C", 0.0, 0.1667, 0.5296], ["Si", 0.1667, 0.5, 0.4883], ["Si", 0.3333, 0.8333, 0.4883], ["Si", 0.1667, 1.0, 0.4883], ["Si", 0.3333, 0.3333, 0.4883], ["Si", 0.5, 0.6667, 0.4883], ["Si", 0.5, 0.1667, 0.4883], ["Si", 0.6667, 0.5, 0.4883], ["Si", 0.8333, 0.8333, 0.4883], ["Si", 0.6667, 1.0, 0.4883], ["Si", 0.8333, 0.3333, 0.4883], ["Si", 0.0, 0.6667, 0.4883], ["Si", 0.0, 0.1667, 0.4883], ["C", 0.1667, 0.6667, 0.4745], ["C", 0.3333, 0.0, 0.4745], ["C", 0.1667, 0.1667, 0.4745], ["C", 0.3333, 0.5, 0.4745], ["C", 0.5, 0.8333, 0.4745], ["C", 0.5, 0.3333, 0.4745], ["C", 0.6667, 0.6667, 0.4745], ["C", 0.8333, 0.0, 0.4745], ["C", 0.6667, 0.1667, 0.4745], ["C", 0.8333, 0.5, 0.4745], ["C", 0.0, 0.8333, 0.4745], ["C", 0.0, 0.3333, 0.4745], ["Si", 0.1667, 0.6667, 0.4333], ["Si", 0.3333, 0.0, 0.4333], ["Si", 0.1667, 0.1667, 0.4333], ["Si", 0.3333, 0.5, 0.4333], ["Si", 0.5, 0.8333, 0.4333], ["Si", 0.5, 0.3333, 0.4333], ["Si", 0.6667, 0.6667, 0.4333], ["Si", 0.8333, 0.0, 0.4333], ["Si", 0.6667, 0.1667, 0.4333], ["Si", 0.8333, 0.5, 0.4333], ["Si", 0.0, 0.8333, 0.4333], ["Si", 0.0, 0.3333, 0.4333], ["C", 1.0, 0.5, 0.4197], ["C", 0.1667, 0.8333, 0.4197], ["C", 0.0, 0.0, 0.4197], ["C", 0.1667, 0.3333, 0.4197], ["C", 0.3333, 0.6667, 0.4197], ["C", 0.3333, 0.1667, 0.4197], ["C", 0.5, 0.5, 0.4197], ["C", 0.6667, 0.8333, 0.4197], ["C", 0.5, 1.0, 0.4197], ["C", 0.6667, 0.3333, 0.4197], ["C", 0.8333, 0.6667, 0.4197], ["C", 0.8333, 0.1667, 0.4197], ["Si", 1.0, 0.5, 0.3784], ["Si", 0.1667, 0.8333, 0.3784], ["Si", 0.0, 0.0, 0.3784], ["Si", 0.1667, 0.3333, 0.3784], ["Si", 0.3333, 0.6667, 0.3784], ["Si", 0.3333, 0.1667, 0.3784], ["Si", 0.5, 0.5, 0.3784], ["Si", 0.6667, 0.8333, 0.3784], ["Si", 0.5, 1.0, 0.3784], ["Si", 0.6667, 0.3333, 0.3784], ["Si", 0.8333, 0.6667, 0.3784], ["Si", 0.8333, 0.1667, 0.3784], ["C", 0.1667, 0.6667, 0.3646], ["C", 0.3333, 0.0, 0.3646], ["C", 0.1667, 0.1667, 0.3646], ["C", 0.3333, 0.5, 0.3646], ["C", 0.5, 0.8333, 0.3646], ["C", 0.5, 0.3333, 0.3646], ["C", 0.6667, 0.6667, 0.3646], ["C", 0.8333, 0.0, 0.3646], ["C", 0.6667, 0.1667, 0.3646], ["C", 0.8333, 0.5, 0.3646], ["C", 0.0, 0.8333, 0.3646], ["C", 0.0, 0.3333, 0.3646], ["H", 0.1667, 0.6667, 0.3412], ["H", 0.3333, 0.0, 0.3412], ["H", 0.1667, 0.1667, 0.3412], ["H", 0.3333, 0.5, 0.3412], ["H", 0.5, 0.8333, 0.3412], ["H", 0.5, 0.3333, 0.3412], ["H", 0.6667, 0.6667, 0.3412], ["H", 0.8333, 0.0, 0.3412], ["H", 0.6667, 0.1667, 0.3412], ["H", 0.8333, 0.5, 0.3412], ["H", 0.0, 0.8333, 0.3412], ["H", 0.0, 0.3333, 0.3412], ["Si", 0.0024, 0.5016, 0.0024], ["Si", 0.1645, 0.8303, 0.0007], ["Si", 0.9964, 0.9927, 0.9985], ["Si", 0.1631, 0.3324, 0.9979], ["Si", 0.3321, 0.6685, 0.9996], ["Si", 0.3329, 0.1671, 0.9999], ["Si", 0.4983, 0.501, 0.9999], ["Si", 0.6644, 0.8378, 0.9986], ["Si", 0.4971, 0.999, 0.0002], ["Si", 0.6655, 0.3349, 0.0013], ["Si", 0.8344, 0.6671, 0.0002], ["Si", 0.8358, 0.1648, 0.999], ["C", 0.1676, 0.6672, 0.0148], ["C", 0.3311, 0.9985, 0.0138], ["C", 0.1636, 0.1649, 0.0118], ["C", 0.3304, 0.4997, 0.0127], ["C", 0.4989, 0.8336, 0.0134], ["C", 0.4993, 0.3348, 0.0143], ["C", 0.6674, 0.6704, 0.0123], ["C", 0.833, 0.9992, 0.0129], ["C", 0.6675, 0.1662, 0.0127], ["C", 0.8329, 0.5001, 0.014], ["C", 0.9996, 0.8316, 0.0143], ["C", 0.9978, 0.3317, 0.0138], ["Si", 0.1673, 0.667, 0.0554], ["Si", 0.3326, 0.9994, 0.0549], ["Si", 0.1659, 0.1663, 0.0539], ["Si", 0.3322, 0.4996, 0.0543], ["Si", 0.4997, 0.8331, 0.0548], ["Si", 0.4996, 0.3336, 0.055], ["Si", 0.667, 0.668, 0.0543], ["Si", 0.8333, 0.9998, 0.0544], ["Si", 0.6671, 0.1664, 0.0546], ["Si", 0.8329, 0.5, 0.0552], ["Si", 1.0, 0.8333, 0.055], ["Si", 0.9994, 0.3323, 0.0549], ["C", 0.1667, 0.5, 0.0686], ["C", 0.3333, 0.8333, 0.0686], ["C", 0.1667, 1.0, 0.0686], ["C", 0.3333, 0.3333, 0.0686], ["C", 0.5, 0.6667, 0.0686], ["C", 0.5, 0.1667, 0.0686], ["C", 0.6667, 0.5, 0.0686], ["C", 0.8333, 0.8333, 0.0686], ["C", 0.6667, 1.0, 0.0686], ["C", 0.8333, 0.3333, 0.0686], ["C", 0.0, 0.6667, 0.0686], ["C", 0.0, 0.1667, 0.0686], ["Si", 0.1667, 0.5, 0.1099], ["Si", 0.3333, 0.8333, 0.1099], ["Si", 0.1667, 1.0, 0.1099], ["Si", 0.3333, 0.3333, 0.1099], ["Si", 0.5, 0.6667, 0.1099], ["Si", 0.5, 0.1667, 0.1099], ["Si", 0.6667, 0.5, 0.1099], ["Si", 0.8333, 0.8333, 0.1099], ["Si", 0.6667, 1.0, 0.1099], ["Si", 0.8333, 0.3333, 0.1099], ["Si", 0.0, 0.6667, 0.1099], ["Si", 0.0, 0.1667, 0.1099], ["C", 0.1667, 0.6667, 0.1237], ["C", 0.3333, 0.0, 0.1237], ["C", 0.1667, 0.1667, 0.1237], ["C", 0.3333, 0.5, 0.1237], ["C", 0.5, 0.8333, 0.1237], ["C", 0.5, 0.3333, 0.1237], ["C", 0.6667, 0.6667, 0.1237], ["C", 0.8333, 0.0, 0.1237], ["C", 0.6667, 0.1667, 0.1237], ["C", 0.8333, 0.5, 0.1237], ["C", 0.0, 0.8333, 0.1237], ["C", 0.0, 0.3333, 0.1237], ["Si", 0.1667, 0.6667, 0.1649], ["Si", 0.3333, 0.0, 0.1649], ["Si", 0.1667, 0.1667, 0.1649], ["Si", 0.3333, 0.5, 0.1649], ["Si", 0.5, 0.8333, 0.1649], ["Si", 0.5, 0.3333, 0.1649], ["Si", 0.6667, 0.6667, 0.1649], ["Si", 0.8333, 0.0, 0.1649], ["Si", 0.6667, 0.1667, 0.1649], ["Si", 0.8333, 0.5, 0.1649], ["Si", 0.0, 0.8333, 0.1649], ["Si", 0.0, 0.3333, 0.1649], ["C", 1.0, 0.5, 0.1785], ["C", 0.1667, 0.8333, 0.1785], ["C", 0.0, 0.0, 0.1785], ["C", 0.1667, 0.3333, 0.1785], ["C", 0.3333, 0.6667, 0.1785], ["C", 0.3333, 0.1667, 0.1785], ["C", 0.5, 0.5, 0.1785], ["C", 0.6667, 0.8333, 0.1785], ["C", 0.5, 1.0, 0.1785], ["C", 0.6667, 0.3333, 0.1785], ["C", 0.8333, 0.6667, 0.1785], ["C", 0.8333, 0.1667, 0.1785], ["Si", 1.0, 0.5, 0.2199], ["Si", 0.1667, 0.8333, 0.2199], ["Si", 0.0, 0.0, 0.2199], ["Si", 0.1667, 0.3333, 0.2199], ["Si", 0.3333, 0.6667, 0.2199], ["Si", 0.3333, 0.1667, 0.2199], ["Si", 0.5, 0.5, 0.2199], ["Si", 0.6667, 0.8333, 0.2199], ["Si", 0.5, 1.0, 0.2199], ["Si", 0.6667, 0.3333, 0.2199], ["Si", 0.8333, 0.6667, 0.2199], ["Si", 0.8333, 0.1667, 0.2199], ["C", 0.1667, 0.6667, 0.2336], ["C", 0.3333, 0.0, 0.2336], ["C", 0.1667, 0.1667, 0.2336], ["C", 0.3333, 0.5, 0.2336], ["C", 0.5, 0.8333, 0.2336], ["C", 0.5, 0.3333, 0.2336], ["C", 0.6667, 0.6667, 0.2336], ["C", 0.8333, 0.0, 0.2336], ["C", 0.6667, 0.1667, 0.2336], ["C", 0.8333, 0.5, 0.2336], ["C", 0.0, 0.8333, 0.2336], ["C", 0.0, 0.3333, 0.2336], ["H", 0.1667, 0.6667, 0.257], ["H", 0.3333, 0.0, 0.257], ["H", 0.1667, 0.1667, 0.257], ["H", 0.3333, 0.5, 0.257], ["H", 0.5, 0.8333, 0.257], ["H", 0.5, 0.3333, 0.257], ["H", 0.6667, 0.6667, 0.257], ["H", 0.8333, 0.0, 0.257], ["H", 0.6667, 0.1667, 0.257], ["H", 0.8333, 0.5, 0.257], ["H", 0.0, 0.8333, 0.257], ["H", 0.0, 0.3333, 0.257], ["Al", 0.2138, 0.3881, 0.8989], ["O", 0.838, 0.9283, 0.7961], ["O", 0.5942, 0.0466, 0.7583], ["Al", 0.0486, 0.0343, 0.8902], ["O", 0.3616, 0.8881, 0.6867], ["O", 0.2023, 0.8892, 0.7425], ["N", 0.1582, 0.2599, 0.8048], ["O", 0.4858, 0.0019, 0.6346], ["O", 0.4232, 0.7473, 0.8615], ["In", 0.062, 0.0623, 0.7796], ["O", 0.6544, 0.8638, 0.9624], ["O", 0.0141, 0.6432, 0.7094], ["In", 0.2102, 0.6403, 0.8454], ["Al", 0.5366, 0.9125, 0.8485], ["In", 0.1492, 0.8034, 0.7846], ["Al", 0.4815, 0.8385, 0.937], ["O", 0.8492, 0.9311, 0.9093], ["N", 0.8217, 0.6411, 0.6396], ["O", 0.7193, 0.9526, 0.8542], ["Al", 0.8114, 0.499, 0.9413], ["Al", 0.4307, 0.746, 0.7872], ["In", 0.4093, 0.9513, 0.7296], ["In", 0.702, 0.2707, 0.7007], ["N", 0.0042, 0.4572, 0.8459], ["O", 0.4891, 0.1633, 0.9123], ["O", 0.6623, 0.3358, 0.9647], ["In", 0.3016, 0.0024, 0.6593], ["O", 0.51, 0.7011, 0.9172], ["O", 0.1521, 0.8156, 0.6361], ["O", 0.4986, 0.507, 0.9652], ["O", 0.181, 0.9909, 0.8076], ["O", 0.4361, 0.5826, 0.793], ["O", 0.6158, 0.412, 0.6874], ["Al", 0.7719, 0.8441, 0.8751], ["O", 0.0929, 0.4403, 0.7518], ["O", 0.1479, 0.3252, 0.6315], ["O", 0.5142, 0.5093, 0.6346], ["In", 0.9491, 0.4786, 0.889], ["O", 0.9461, 0.8994, 0.861], ["Al", 0.5013, 0.1711, 0.9497], ["O", 0.1938, 0.2002, 0.743], ["N", 0.7239, 0.3245, 0.8703], ["O", 0.0231, 0.0186, 0.6338], ["O", 0.3302, 0.6924, 0.9639], ["O", 0.2161, 0.0705, 0.8624], ["O", 0.8896, 0.0966, 0.7457], ["O", 0.8448, 0.3543, 0.9259], ["Al", 0.8548, 0.588, 0.7959], ["O", 0.9734, 0.6133, 0.7667], ["In", 0.5404, 0.8894, 0.6653], ["Al", 0.026, 0.8053, 0.7251], ["O", 0.9568, 0.8508, 0.7573], ["Al", 0.4531, 0.6197, 0.88], ["N", 0.8009, 0.3451, 0.7422], ["In", 0.0311, 0.0885, 0.7116], ["O", 0.1735, 0.8038, 0.8604], ["O", 0.5035, 0.0377, 0.8647], ["O", 0.8495, 0.6606, 0.964], ["In", 0.981, 0.6053, 0.6638], ["O", 0.1397, 0.3336, 0.9629], ["O", 0.2358, 0.1223, 0.6852], ["N", 0.065, 0.2135, 0.8878], ["In", 0.8624, 0.8461, 0.6582], ["In", 0.6046, 0.4348, 0.8768], ["O", 0.3179, 0.1787, 0.633], ["O", 0.6794, 0.5186, 0.9191], ["Al", 0.9812, 0.5097, 0.7374], ["O", 0.9734, 0.9549, 0.9635], ["In", 0.3116, 0.2108, 0.8264], ["Al", 0.5366, 0.5544, 0.9299], ["In", 0.6072, 0.2652, 0.7661], ["Al", 0.1916, 0.2212, 0.6572], ["Al", 0.7819, 0.0001, 0.9369], ["N", 0.9476, 0.8728, 0.6986], ["O", 0.2706, 0.723, 0.8024], ["O", 0.6356, 0.6606, 0.8702], ["O", 0.6563, 0.3334, 0.633], ["O", 0.9924, 0.6464, 0.9221], ["O", 0.4897, 0.1838, 0.7245], ["In", 0.3983, 0.3108, 0.7101], ["Al", 0.4946, 0.6755, 0.7266], ["O", 0.6785, 0.8449, 0.6363], ["O", 0.0138, 0.5075, 0.9664], ["O", 0.5005, 0.6925, 0.6876], ["O", 0.6616, 0.0328, 0.7008], ["O", 0.4053, 0.75, 0.7478], ["In", 0.3004, 0.9624, 0.8922], ["Al", 0.9971, 0.3514, 0.9455], ["O", 0.4605, 0.3181, 0.7841], ["O", 0.3201, 0.3922, 0.6761], ["O", 0.2718, 0.4893, 0.8656], ["O", 0.1144, 0.949, 0.9143], ["Al", 0.9756, 0.3072, 0.6543], ["O", 0.1473, 0.8093, 0.9647], ["Al", 0.083, 0.8823, 0.842], ["O", 0.4973, 0.0082, 0.9639], ["Al", 0.811, 0.3372, 0.8342], ["O", 0.6686, 0.8115, 0.7423], ["O", 0.7093, 0.6205, 0.7863], ["O", 0.3525, 0.1689, 0.965], ["Al", 0.7801, 0.7938, 0.7693], ["O", 0.4062, 0.4399, 0.9031], ["O", 0.4932, 0.4116, 0.8374], ["Al", 0.4092, 0.559, 0.6594], ["In", 0.2608, 0.4022, 0.7667], ["In", 0.0525, 0.2804, 0.8441], ["O", 0.0213, 0.4838, 0.6329], ["O", 0.5607, 0.8931, 0.8096], ["Al", 0.0126, 0.8282, 0.9432], ["O", 0.6435, 0.015, 0.9164], ["O", 0.3587, 0.6596, 0.636], ["O", 0.3176, 0.8107, 0.9188], ["O", 0.9033, 0.384, 0.6802], ["Al", 0.7043, 0.9989, 0.7366], ["Al", 0.627, 0.1496, 0.893], ["Al", 0.7534, 0.9996, 0.8163], ["O", 0.7513, 0.4059, 0.8056], ["Al", 0.5351, 0.4925, 0.8018], ["O", 0.8564, 0.1637, 0.9618], ["Al", 0.6467, 0.4698, 0.6514], ["Al", 0.1699, 0.6688, 0.9404], ["N", 0.8384, 0.1952, 0.8154], ["In", 0.906, 0.2692, 0.7724], ["O", 0.8348, 0.1762, 0.633], ["O", 0.1335, 0.4847, 0.9185], ["O", 0.0332, 0.2084, 0.677], ["O", 0.4303, 0.4939, 0.735], ["O", 0.9774, 0.7275, 0.8179]]}, "definitions": "The barrier for holes is the channel's valence edge less the insulator's, and that for electrons is the insulator's conduction edge less the channel's. By our own rule, the glass's valence edge passes over one filled level for every 20 anions, which in oxides usually puts it 0.2 to 0.7 eV under the highest, and with nitrogen can put it further. Its conduction edge passes over up to as many empty levels that are spread over fewer than ten atoms.", "run_times": ["r²SCAN and HSE06 on the channel's crystal (8 atoms): 8 s on 16 vCPUs (Intel Xeon).", "melt, quench and vibrations of the glass with PET-MAD, 6 runs (122 atoms): 2,618 to 3,286 s each on 4 vCPUs (AMD EPYC).", "r²SCAN relaxation of the glass in the DFT code, 6 runs (122 atoms): 115 to 211 s each on 16 vCPUs (AMD EPYC, Intel Xeon).", "levels of the glass in the DFT code, once with HSE06 and twice with dielectric-dependent PBE0, 6 runs (122 atoms): 217 to 727 s each on 16 vCPUs (AMD EPYC, Intel Xeon).", "melt and quench of the insulator on the channel with PET-MAD, 10 runs (296 atoms): 1,375 to 2,156 s each on 16 vCPUs (AMD EPYC).", "r²SCAN relaxation of the stack in the DFT code, 10 runs (392 atoms): 170 to 705 s each on 16 vCPUs (AMD EPYC, Intel Xeon)."]}